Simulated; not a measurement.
{"film": "amorphous Si₂N₂O", "guest": "Mn", "method": "Plane-wave PAW DFT in our DFT code, at Γ, in fixed periodic cells with one added atom of the guest. Many starts were proposed by a learned potential, and r²SCAN found every structure here, with a cutoff of 330 eV, coarse grids and a held total spin. Energies are single points at those structures, with a free spin and the program's search for lower electronic states, in r²SCAN, r²SCAN+rVV10 and PBEsol at 570 eV, and in HSE06 and DD-PBE0 at 510 eV. (The cutoffs are smooth, and the program's warnings quote their upper ends, 10% higher.) Another method may prefer another site, spin or path than r²SCAN's. DD-PBE0 is PBE0 with 1/ε∞ of exact exchange, here 0.3. A full shell with a wide gap was tested for a magnetic state only in r²SCAN. There is no spin–orbit coupling, and no thermal or zero-point term. A cell's highest filled and lowest empty Kohn–Sham levels are given where they lie at the guest, shifted for its images, which can put them outside the gap.", "cells": "The film is modelled by 6 periodic cells, with no surface, which were chosen from 32 for a low energy, a wide gap and few dangling bonds. First the learned potential PET-MAD-S 1.6 quenched 1 from the melt at a median rate of about 60 K/ps, with springs to keep hot anions from pairing; learned NEP potentials quenched 5 from the melt at a median rate of about 4 K/ps and a chosen density, with springs against gas molecules, and the learned PET-MAD-S 1.6 annealed those. r²SCAN, in an earlier build of our DFT code, then aged each by keeping whichever of over 100 local disturbances lowered it, and r²SCAN+rVV10 relaxed it to zero stress. This record uses 3 of them.", "check_against_measurements": "We found no measured energy of solution or charge level to check these against. Ten ions' bonds in silica, two silicate glasses and As₂Se₃ were a mean of 3.7% from those in X-ray absorption, and mostly too long, which missed our mark of 3%. The measured ions have compensating charges nearby, which these lack, and six are in a glass of another composition.", "known_errors": "Cells scatter by a median 0.14 eV, and in 10 trials another seed's first search moved the stablest energy by a mean of 0.15 eV (each about 6% of a typical one), and at worst by 0.65 eV. In cells four times as large, 9 energies at charge +1 moved by a mean of 0.02 eV (about 1%), 16 at +2 by 0.10 eV (2%), and 10 at higher charges by 0.25 eV (5%), and at worst by 0.53 eV. About a tenth of charged sites have a potential that is centred away from the guest, and can be further off. VASP's r²SCAN, at the same structures, differed from 21 energies of solution by a mean of 0.04 eV (1.5%). A search twice as hard found a site over 0.1 eV lower for 16 of 81 charges, and ended that much higher for 3. Real films have rarer and deeper sites, and other defects, than a few small cells do, and their density may differ.", "film_alone": {"atoms_in_a_cell": {"N": 44, "O": 22, "Si": 44}, "density_g_per_cm3": 2.84, "r²SCAN_permittivity_at_Γ_as_a_median_of_three_cells": {"static": 6.3, "optical": 3.3}, "gap_at_Γ_eV": {"r²SCAN": 3.74, "r²SCAN+rVV10": 3.68, "PBEsol": 3.19, "HSE06": 4.68, "DD-PBE0": 5.89}, "flaws_summed_over_these_cells": {"O with 3 bonds": 1, "Si with 5 bonds": 1, "N with 4 bonds": 1, "N with 2 bonds": 1}}, "definitions": "An energy of solution is that of moving one atom from its own crystal (Mn started in its antiferromagnetic tetragonal (γ) form, which in r²SCAN and r²SCAN+rVV10 slides to bcc, relaxed in each semilocal method on a dense mesh), or from the vacuum, to the lowest site found in a cell. Any electrons go to or from the middle of that method's gap. A real contact sets another Fermi level, and each eV higher adds the charge × 1 eV, so a negative energy needn't mean that the metal dissolves. A charge is the whole cell's, and needn't be the guest's oxidation state. Its images are corrected by Kumagai and Oba's scheme. Charges from 0 to +3 were tried. A learned potential relaxed over 100 starts in a cell, in its voids and its bonds, and at each charge r²SCAN relaxed the lowest few and some others. In cell 1 r²SCAN also started from low sites found there for Sc. The guest replaces no atom, so a slow reaction with the film could end lower. A charge has values only if r²SCAN leaves no loose electron, hole or spin in the film in at least half of the cells, though the film's own bonds may take up or give a pair of electrons. A level under 0 or over the gap lies in a band. Two of the film's atoms count as bonded up to 0.33 Å over their covalent radii's sum, unless both are Si, Ge, B or P and they share two or more N, O or C neighbours. A bond is listed as broken or made only if their distance also changes by over 0.5 Å, and a metal's contacts with metals, Si or Ge aren't listed.", "stablest_charge_at_mid-gap": {"r²SCAN": "0", "r²SCAN+rVV10": "0", "PBEsol": "0", "HSE06": "0", "DD-PBE0": "0"}, "its_mean_energy_of_solution_eV": {"from_its_crystal": {"r²SCAN": 0.52, "r²SCAN+rVV10": 0.41, "PBEsol": 1.42}, "from_the_free_atom": {"r²SCAN": -2.7, "r²SCAN+rVV10": -3.04, "PBEsol": -3.13, "HSE06": -2.03, "DD-PBE0": -1.99}}, "references'_moments_μB": {"the_free_atom": 5.0, "an_atom_of_its_crystal": {"r²SCAN": 3.7, "r²SCAN+rVV10": 3.7, "PBEsol": 0.9}}, "mean_charge_levels_over_the_valence_edge_eV": {"r²SCAN": {"+2/+1": 1.26, "+1/0": 1.32}, "r²SCAN+rVV10": {"+2/+1": 1.26, "+1/0": 1.34}, "PBEsol": {"+2/+1": 0.9, "+1/0": 1.2}, "HSE06": {"+2/0": 2.04}, "DD-PBE0": {"+2/0": 2.71}}, "methods_agree_on": {"the_stablest_charge": true, "the_sign_from_its_crystal": true, "the_sign_from_the_free_atom": true}, "by_charge": {"0": {"mean_from_its_crystal_eV": {"r²SCAN": 0.52, "r²SCAN+rVV10": 0.41, "PBEsol": 1.42}, "mean_from_the_free_atom_eV": {"r²SCAN": -2.7, "r²SCAN+rVV10": -3.04, "PBEsol": -3.13, "HSE06": -2.03, "DD-PBE0": -1.99}, "r²SCAN_lowest_sites": {"cell 1": {"from_its_crystal_eV": 1.6, "film's_bonds_changed": {"broken": {"Si–N": 1}}, "neighbours_Å": "N 2.00, N 2.02, Si 2.29, O 2.49, Si 2.67", "guest's_Bader_charge_e": 0.82, "cell's_moment_μB": 3.0, "guest's_Hirshfeld_moment_μB": 3.42, "highest_filled_level": {"over_the_film's_valence_edge_eV": 1.17, "share_on_the_guest": 0.39}, "lowest_empty_level": {"over_the_film's_valence_edge_eV": 3.09, "share_on_the_guest": 0.3}, "atoms_within_3.6_Å_of_the_guest_xyz": "N 1.76 0.93 -0.24; N -1.93 -0.02 0.63; Si -1.17 1.36 -1.43; O -0.09 0.26 2.48; Si 1.61 -0.13 -2.13; N 1.38 -1.90 1.50; Si -1.60 -0.42 2.26; N 0.08 2.50 -1.60; Si 1.44 2.67 -0.53; Si 1.24 -0.67 2.76; O -1.58 0.35 -2.65; Si 3.02 0.52 0.87; O 2.13 -1.68 -1.88; Si -3.10 1.17 0.47; N -1.27 -2.09 2.32; N -2.53 2.26 -0.79; Si 0.10 -3.05 1.91"}, "cell 2": {"from_its_crystal_eV": -0.19, "film's_bonds_changed": {"broken": {"Si–N": 1, "Si–O": 3}, "made": {"Si–N": 1, "Si–Si": 1}}, "neighbours_Å": "O 1.89, O 1.98, N 2.08", "cell's_moment_μB": 5.0, "guest's_Hirshfeld_moment_μB": 4.55, "highest_filled_level": {"over_the_film's_valence_edge_eV": 1.17, "share_on_the_guest": 0.52}, "atoms_within_3.6_Å_of_the_guest_xyz": "O -0.17 -0.74 1.73; O -0.11 0.40 -1.93; N 1.96 -0.66 -0.28; N -2.79 0.76 -0.85; Si 0.50 -0.62 -2.97; Si 2.72 0.21 -1.43; O 0.79 -2.09 -2.35; Si -0.44 -2.15 2.44; Si 3.05 -1.07 0.94; N -1.19 3.17 -0.04; N 2.36 1.93 -1.49; O 2.71 -0.17 2.26; Si -3.50 -0.16 0.47; N -2.87 -0.71 1.98"}, "cell 3": {"from_its_crystal_eV": 0.15, "film's_bonds_changed": {"broken": {"Si–N": 4, "Si–O": 2}, "made": {"Si–N": 2, "Si–O": 2, "Si–Si": 1}}, "neighbours_Å": "N 1.97, N 1.99, N 2.02", "cell's_moment_μB": 5.0, "guest's_Hirshfeld_moment_μB": 4.43, "highest_filled_level": {"over_the_film's_valence_edge_eV": 0.3, "share_on_the_guest": 0.51}, "lowest_empty_level": {"over_the_film's_valence_edge_eV": 3.08, "share_on_the_guest": 0.32}, "atoms_within_3.6_Å_of_the_guest_xyz": "N 1.21 -1.45 -0.58; N 0.95 1.66 0.56; N -1.30 0.71 -1.38; Si -2.37 1.36 -0.31; N -2.70 0.09 0.88; Si 2.78 -1.31 0.00; Si 0.64 -2.53 -1.70; Si 2.58 1.51 0.89; Si 0.03 2.94 1.08; N -0.76 0.47 3.09; N -1.65 2.71 0.63; N 3.22 0.40 -0.35; Si -0.89 1.45 -2.80; N -0.36 -1.69 -2.83; Si 0.56 -0.28 -3.41; Si -2.37 0.40 2.55"}}}, "+1": {"mean_from_its_crystal_eV": {"r²SCAN": 1.07, "r²SCAN+rVV10": 0.91, "PBEsol": 1.81}, "mean_from_the_free_atom_eV": {"r²SCAN": -2.15, "r²SCAN+rVV10": -2.54, "PBEsol": -2.74, "HSE06": -1.52, "DD-PBE0": -1.48}, "r²SCAN_lowest_sites": {"cell 1": {"from_its_crystal_eV": 1.32, "charge_correction_in_that_eV": 0.32, "film's_bonds_changed": {"broken": {"Si–O": 1}}, "neighbours_Å": "O 1.85, N 2.02, O 2.36", "guest's_Bader_charge_e": 1.32, "cell's_moment_μB": 4.0, "guest's_Hirshfeld_moment_μB": 4.14, "highest_filled_level": {"over_the_film's_valence_edge_eV": -0.01, "share_on_the_guest": 0.24}, "lowest_empty_level": {"over_the_film's_valence_edge_eV": 2.82, "share_on_the_guest": 0.84}, "atoms_within_3.6_Å_of_the_guest_xyz": "O 1.43 1.12 0.35; N -2.01 -0.22 -0.10; O 0.24 -2.14 0.95; Si -1.94 1.52 -0.12; O -0.38 1.82 2.14; Si 1.01 2.28 1.38; N -0.99 -2.27 -1.50; Si -2.25 -1.07 -1.65; Si -0.97 -3.01 0.15; N -1.58 -0.12 -2.87; O 1.01 2.53 -2.05; O 1.72 -1.87 -2.39; Si -3.28 -1.24 0.53"}, "cell 2": {"from_its_crystal_eV": 0.44, "charge_correction_in_that_eV": 0.3, "film's_bonds_changed": {"broken": {"Si–N": 1, "Si–O": 2}, "made": {"Si–Si": 1}}, "neighbours_Å": "O 1.82, O 1.86, N 1.87", "cell's_moment_μB": 4.0, "guest's_Hirshfeld_moment_μB": 3.76, "lowest_empty_level": {"over_the_film's_valence_edge_eV": 1.06, "share_on_the_guest": 0.5}, "atoms_within_3.6_Å_of_the_guest_xyz": "O -0.24 -0.65 1.68; O -0.08 0.50 -1.79; N 1.85 -0.22 -0.16; O 0.51 -2.02 -2.09; Si 0.45 -0.58 -2.88; Si 2.54 0.54 -1.53; N -2.83 0.87 -0.70; Si 2.91 -0.84 1.04; Si -0.53 -2.02 2.53; O 2.59 -0.04 2.40; N -1.26 3.30 0.10; N 2.32 2.31 -1.42"}, "cell 3": {"from_its_crystal_eV": 1.44, "charge_correction_in_that_eV": 0.28, "film's_bonds_changed": {"broken": {"Si–N": 3}, "made": {"Si–N": 2}}, "neighbours_Å": "N 2.04, N 2.20, N 2.26, Si 2.53", "guest's_Bader_charge_e": 1.17, "cell's_moment_μB": 4.0, "guest's_Hirshfeld_moment_μB": 4.05, "lowest_empty_level": {"over_the_film's_valence_edge_eV": 1.16, "share_on_the_guest": 0.31}, "atoms_within_3.6_Å_of_the_guest_xyz": "N 0.84 1.81 -0.42; N 1.02 -0.93 -1.71; N -0.86 0.59 2.01; Si 1.30 -1.92 1.00; N -2.68 0.25 -0.20; Si -2.52 0.63 1.53; N -1.04 1.13 -2.60; Si 2.48 1.81 -0.07; Si 0.32 0.09 -3.06; Si -2.31 1.53 -1.37; Si 2.76 -0.86 -1.12; N 2.84 -1.25 0.58; Si -0.03 3.15 0.13; N 0.61 -1.83 2.57; O 2.64 1.29 1.51; Si -0.15 -0.45 3.28; N -1.71 2.91 -0.40; N 3.17 0.79 -1.38; Si 0.54 -2.34 -2.68"}}}, "+2": {"mean_from_its_crystal_eV": {"r²SCAN": 1.68, "r²SCAN+rVV10": 1.49, "PBEsol": 2.51}, "mean_from_the_free_atom_eV": {"r²SCAN": -1.54, "r²SCAN+rVV10": -1.96, "PBEsol": -2.05, "HSE06": -1.43, "DD-PBE0": -1.52}, "r²SCAN_lowest_sites": {"cell 1": {"from_its_crystal_eV": 1.85, "charge_correction_in_that_eV": 1.06, "film's_bonds_changed": {"broken": {"Si–O": 1}, "made": {"Si–O": 1}}, "neighbours_Å": "O 1.95, O 2.24, O 2.26, O 2.28", "guest's_Bader_charge_e": 1.56, "cell's_moment_μB": 5.0, "guest's_Hirshfeld_moment_μB": 4.64, "lowest_empty_level": {"over_the_film's_valence_edge_eV": 2.33, "share_on_the_guest": 0.78}, "atoms_within_3.6_Å_of_the_guest_xyz": "O -0.60 0.57 1.77; O -0.73 2.10 -0.33; O 1.33 0.29 -1.81; O -0.08 -2.22 -0.51; N 1.53 2.17 1.12; N 2.88 -0.12 0.49; Si 0.03 2.96 0.89; Si 2.87 0.54 -1.12; Si 2.66 1.02 1.78; Si -1.55 -2.93 -0.93; Si -0.93 1.60 2.92; N -3.30 -0.57 -0.97; Si 1.23 -3.28 -0.31"}, "cell 2": {"from_its_crystal_eV": 1.09, "charge_correction_in_that_eV": 1.16, "film's_bonds_changed": "none", "neighbours_Å": "O 1.95, N 2.10, N 2.23, O 2.36, O 2.55", "guest's_Bader_charge_e": 1.5, "cell's_moment_μB": 5.0, "guest's_Hirshfeld_moment_μB": 4.58, "lowest_empty_level": {"over_the_film's_valence_edge_eV": 1.98, "share_on_the_guest": 0.82}, "atoms_within_3.6_Å_of_the_guest_xyz": "O 0.30 -1.60 -1.08; N -1.62 1.15 0.66; N 2.04 0.24 -0.87; O 1.49 0.98 1.54; O -0.64 1.63 -1.86; Si 2.70 1.15 0.45; Si -1.80 2.23 -0.82; Si 2.27 -1.63 -1.03; Si -3.21 0.42 0.20; Si -1.45 1.78 2.33; N 2.50 -2.32 0.53; Si 2.44 0.87 -2.39; N -0.27 1.11 3.37; Si 0.27 -2.76 -2.25"}, "cell 3": {"from_its_crystal_eV": 2.1, "charge_correction_in_that_eV": 1.08, "film's_bonds_changed": {"broken": {"Si–N": 2}, "made": {"Si–N": 2}}, "neighbours_Å": "N 2.01, N 2.23, N 2.27, N 2.63", "guest's_Bader_charge_e": 1.39, "cell's_moment_μB": 5.0, "guest's_Hirshfeld_moment_μB": 4.53, "highest_filled_level": {"over_the_film's_valence_edge_eV": -1.72, "share_on_the_guest": 0.39}, "lowest_empty_level": {"over_the_film's_valence_edge_eV": 1.08, "share_on_the_guest": 0.77}, "atoms_within_3.6_Å_of_the_guest_xyz": "N 0.88 1.76 -0.43; N -0.82 0.66 1.97; N 0.99 -1.09 -1.73; N -2.62 0.18 -0.25; Si -2.47 0.58 1.48; N 0.56 -1.79 2.34; N -0.97 1.06 -2.65; Si 2.52 1.70 -0.11; Si -2.26 1.45 -1.43; Si 2.70 -1.08 -1.06; Si -0.01 3.10 0.07; Si 0.36 -0.02 -3.09; Si -0.09 -0.43 3.17; O 2.69 1.14 1.47; N 2.81 -1.60 0.65; N -1.67 2.84 -0.46; Si 1.61 -2.74 1.31; N 3.15 0.59 -1.36; Si -0.16 2.06 2.93; O 1.24 -3.37 -0.12"}}}}, "charges_with_no_value": {"+3": "In r²SCAN a hole lies in the film, or in a new bond between its anions, in most or all of the cells."}, "doubts": ["Some of these results are doubtful; see the notes after them."], "notes_on_the_results": {"doubts": ["No lower charge than the stablest was tried.", "At charge 0 in cell 2, the guest binds to or undoes a flaw of the cell's own (O with 3 bonds, Si with 5 bonds), which may hold some of the charge, and may be rarer in a real film.", "At charge 0 in cell 2, the film ends 0.26 eV lower in r²SCAN once the guest is taken out again, and that gain isn't counted.", "At charge 0 in cell 3, the guest binds to or undoes a flaw of the cell's own (N with 2 bonds), which may hold some of the charge, and may be rarer in a real film.", "At charge 0, the cells' sites rank quite differently in PBEsol and DD-PBE0 than in r²SCAN, so the mean there is probably too high, and its levels unsure.", "At charge +1 in cell 2, the guest binds to or undoes a flaw of the cell's own (Si with 5 bonds), which may hold some of the charge, and may be rarer in a real film.", "At charge +1 in cell 3, the guest binds to or undoes a flaw of the cell's own (N with 2 bonds), which may hold some of the charge, and may be rarer in a real film.", "At charge +2 in cell 3, the guest binds to or undoes a flaw of the cell's own (N with 2 bonds), which may hold some of the charge, and may be rarer in a real film."]}, "run_times": ["the guest's starting places, by geometry alone, 3 runs: 8 to 11 s each on 4 vCPUs (AMD EPYC 9755).", "relaxations with a learned potential, and not DFT, 24 runs (111 atoms): 3 to 27 s each on one shared H100.", "relaxations at each charge, in r²SCAN at the searches' cutoff, in our DFT code, 3 runs (111 atoms): 200 to 208 s each on one H100.", "relaxations at each charge, in r²SCAN at the searches' cutoff, in our DFT code, 5 runs (111 atoms): 272 to 857 s each on 4 vCPUs (AMD EPYC 9755).", "single points in r²SCAN, then r²SCAN+rVV10, then PBEsol, with the search for lower states, in our DFT code, 12 runs (110 to 111 atoms): 54 to 234 s each on 8 vCPUs (AMD EPYC, AMD EPYC 9755).", "single points in HSE06, then DD-PBE0, with the search for lower states, in our DFT code, 3 runs (110 atoms): 12 to 15 s each on one H200.", "relaxations of the film with the guest taken out, in r²SCAN at the searches' cutoff, in our DFT code, 3 runs (110 atoms): 129 to 210 s each on 4 vCPUs (AMD EPYC 9755).", "single points in r²SCAN, with the search for lower states, in our DFT code, 3 runs (110 atoms): 37 to 726 s each on 8 vCPUs (AMD EPYC 9755).", "single points in HSE06, then DD-PBE0, with the search for lower states, in our DFT code, 9 runs (111 atoms): 25 to 37 s each on one H100.", "the free atom in r²SCAN, in our DFT code (1 atoms): 28 s on 8 vCPUs (AMD EPYC).", "the free atom in r²SCAN+rVV10, in our DFT code (1 atoms): 37 s on 8 vCPUs (AMD EPYC).", "the free atom in PBEsol, in our DFT code (1 atoms): 21 s on 8 vCPUs (AMD EPYC).", "the free atom in HSE06, in our DFT code (1 atoms): 31 s on 8 vCPUs (AMD EPYC).", "the free atom in DD-PBE0, in our DFT code (1 atoms): 186 s on 8 vCPUs (Intel Xeon).", "the guest's own crystal, relaxed in r²SCAN, in our DFT code (2 atoms): 22 s on 8 vCPUs (AMD EPYC).", "the guest's own crystal, relaxed in r²SCAN+rVV10, in our DFT code (2 atoms): 30 s on 8 vCPUs (AMD EPYC).", "the guest's own crystal, relaxed in PBEsol, in our DFT code (2 atoms): 14 s on 8 vCPUs (AMD EPYC)."]}